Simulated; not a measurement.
{"formula": "Cu2BeSiSe4", "space_group": "I-42m", "property": "point defect", "of": {"defect": "Li on Be's site"}, "method": {"name": "HSE06 supercell at one k-point, with the atoms held where r²SCAN left them after a search in PBEsol, and corrected for its size", "program": "VASP 6.6.1, with our DFT code for the band gap and the permittivities, and pydefect 0.10.1 for the correction"}, "notes": ["Charges from +1 to −1 were calculated, in a supercell of 48 atoms whose images lie 10.1 Å apart. There, at one mean-value k-point, away from Γ, VASP relaxed eight defect structures with PBEsol, and then, with r²SCAN, the best at each charge that the defect held. A relaxation stops, often at its first step in the second functional, once it is predicted to gain under 4 meV more in the first or 8 meV in the second, and that gain is counted. One that runs out of steps may have up to 50 meV left. The size correction (after Kumagai and Oba) uses a static permittivity of 9.5 to 10.0 by axis.", "Only the nearest neighbours are listed, so longer bonds may be left out.", "A shallow level's depth isn't the hybrid's own, since the model takes its mass and permittivity from the study in r²SCAN.", "The remaining notes are on the crystal's structure and ground state.", "Another structure of this formula, one from our own calculations in space group I-4, lies 34 meV per atom below the crystal.", "r²SCAN puts Cu's and Ag's filled d levels too high, so such a compound's gap is typically 0.6 to 1.1 eV too narrow, and can close."], "caution": "Some of these results are doubtful; see the notes after them.", "values": {"host_band_gap_eV": 1.7, "stable_charges": [0, -1], "transition_levels": [{"charges": "0/-1", "above_valence_band_eV": 0.08, "below_conduction_band_eV": 1.62, "kind": "shallow acceptor"}]}, "structure": {"cell": {"a": 5.312, "c": 11.176}, "sites": [["Cu", "4d", 0, 0.5, 0.25], ["Be", "2a", 0, 0, 0], ["Si", "2b", 0, 0, 0.5], ["Se", "8i", 0.247, 0.247, 0.1187]], "relaxed_in": "r²SCAN", "starting_structure": "a calculated one, made by putting other elements into a structure from the Materials Project or the Crystallography Open Database and relaxing it with the learned potential PET-OMat"}, "ground_state": {"method": "r²SCAN", "program": "our DFT code", "energy_above_hull_meV_per_atom": 37, "magnetic_order": "none"}, "notes_on_the_results": {"notes": ["VASP then ran HSE06 on two of the defect's structures and on the perfect cell, with the atoms held. Those are the states that were stable in r²SCAN or might become so, and the hybrid hasn't tested any other charge. The valence-band top is the perfect cell's highest level, moved by r²SCAN's step from its k-point to the true top, and the gap of 1.7 eV is HSE06's by our DFT code.", "As the Fermi level rises through the gap, the defect's charge goes from 0 to −1. (0/−1) is shallow: no deeper state of its hole was found, and a hydrogen-like model with a calculated band mass of 0.59 free-electron masses binds it by roughly 0.083 eV. No positive state was found to be stable in the gap.", "Counting from the valence-band top, the study from r²SCAN's energies, in the same gap, has (0/−1) shallow, about 0.083 eV from the valence-band top by a hydrogen-like model.", "At a charge of −1, it has 4 Se at 2.47 Å, where Be had 4 Se at 2.28 Å.", "In HSE06 some of the charge is in a band at a charge of 0, so that state is left out.", "These further numbers aren't settled. A state at a charge of 0 isn't counted, since some of the charge is in a band. If it is counted, then by HSE06's own states, at 0 and −1, (0/−1) lies 0.19 eV above the valence-band top. The energy of so spread a hole depends on the cell. At its one k-point, the perfect crystal's highest filled level lies 0.10 eV below the valence-band top, and the hole gains up to 0.14 eV by exchange with itself."], "on_the_method": {"known_error": "Only two deep acceptors' levels were checked, which were 0.06 and 0.13 eV deeper than measured."}}, "run_times": {"this_property": ["Our DFT code, r²SCAN single point (8 atoms, 75 k-points): 9 s on 4 vCPUs (AMD EPYC).", "Our DFT code, HSE06 single point with band energies (8 atoms, 5×5×5 k-mesh, bands at 5 k-points): 1.8 min on 16 vCPUs (AMD EPYC).", "Our DFT code, r²SCAN single point with band energies (8 atoms, 147 k-points, bands at 4 k-points): 9 s on 4 vCPUs (AMD EPYC).", "Our DFT code, r²SCAN DFPT Γ-point phonons, permittivity and Born charges with their ground state (8 atoms, 147 k-points, 9×9×9 k-mesh for the density and further k-points of its own for the field's response): 55 s on 16 vCPUs (AMD EPYC).", "pydefect, finite-size charge corrections, 8 runs: 2 s each on 4 vCPUs, summing to 16 s.", "Its runs, timed or not, include those on the perfect crystal, and the semilocal search for the defect's structures."]}}